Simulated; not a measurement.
{"formula": "Ca4BiNSe", "space_group": "Cmcm", "property": "Bader charges", "method": {"name": "r²SCAN+rVV10, with Bader's analysis of the density", "program": "our DFT code", "known_error": "In our tests on over 100 crystals, our DFT code's and VASP's mean charges of an element differed by 0.01 e in the median, and by about 0.3 e at most, in perchlorates, where our DFT code's match a calculation with all the electrons."}, "notes": ["Sites are numbered by element in the order of the structure's list, and are given only where an element's atoms differ by 0.05 e or more.", "A Bader charge is not an oxidation state: in a salt it's usually smaller, and in an alloy it also counts how the atoms share the space.", "Our own script averages the atoms' charges, and gives any maximum of the density on a bond between two like atoms of a non-metal or metalloid to those atoms.", "The values leave out spin–orbit coupling.", "The remaining notes are on the crystal's structure and ground state.", "Without spin–orbit coupling, the gap in r²SCAN+rVV10 of a compound of Pb, Bi or Po can be far wider than the real one, as it is in PbTe and Bi₂Te₃.", "With spin–orbit coupling a gap in r²SCAN+rVV10 is usually too narrow, so it needn't be nearer the real one than the gap without."], "structure": {"cell": {"a": 6.67, "b": 15.609, "c": 6.694}, "sites": [["Ca", "4c", 0, 0.0895, 0.25], ["Ca", "4c", 0, 0.4051, 0.25], ["Ca", "8d", 0.25, 0.25, 0], ["Bi", "4c", 0, 0.6046, 0.25], ["N", "4c", 0, 0.247, 0.25], ["Se", "4c", 0, 0.8877, 0.25]], "relaxed_in": "r²SCAN+rVV10", "starting_structure": "a calculated one from the Alexandria database"}, "values": {"mean_charges_e": {"Ca": 1.41, "Bi": -2.02, "N": -2.03, "Se": -1.59}, "charges_of_unlike_sites_e": {"Ca1": 1.46, "Ca2": 1.42, "Ca3": 1.38}, "mean_basin_volumes_Å3": {"Ca": 14.4, "Bi": 54.2, "N": 18.8, "Se": 43.6}}, "ground_state": {"method": "r²SCAN+rVV10", "program": "our DFT code", "energy_above_hull_meV_per_atom": 92, "magnetic_order": "none"}, "run_times": {"this_property": ["Our DFT code, r²SCAN+rVV10 single point with Bader charges (14 atoms, 120 k-points): 43 s on 4 vCPUs (AMD EPYC)."]}}